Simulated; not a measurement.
{"material": "PdGe on CdS(10-10)", "family": "semiconductors under one contact", "design": {"semiconductor": "CdS", "face": "(10-10)", "contact": "PdGe"}, "name": "PdGe on CdS(10-10)", "semiconductor": "CdS", "semiconductor_face": "(10-10)", "contact": "PdGe", "contact_structure": "MnP type", "contact_space_group": "Pnma", "spin": "none, so any magnetic order is left out", "terminating_element": null, "segregated_element": null, "method": "Periodic cells of alternating semiconductor and contact, each with two interfaces and its own orientation of the contact, which takes the strain. The learned potential PET-MAD chose each cell's endings and arrangement. Our DFT code then relaxed all but the semiconductor's middle in r²SCAN (PAW, 480 eV). A barrier joins r²SCAN's Fermi level to the bulk's HSE06 band edges through the electrostatic potential in that middle, with spin–orbit coupling in the valence edge. It and the interface energy are means of the cell's two interfaces. The interface energy is against the bulk semiconductor and the strained contact, whose strain energy is the learned potential's, at the chemical potentials given, which are in the middle of any range that is left free, and against the pure element for any added atoms. That with no reservoir has each cell at the potentials that favour it least, of those that the two crystals allow. A relaxation has settled once its forces are under 0.12 eV/Å and the next step promises under 0.03 eV, or once they are under 0.35 eV/Å and two steps have gained under 0.03 eV.", "check_against_measurements": {"summary": "The calculated electron barriers were compared with 84 published values, for cleanly laid metals and a few silicides on 16 semiconductors, and their difference between two semiconductors under one contact was 0.42 eV off (root mean square), or 0.38 eV without two partly finished cases. Diamond, SiC, GaN and ZnO were then set aside, as their barriers had been 0.6 to 1.2 eV off in separate checks of changing the contact, and on the other eleven it was 0.30 eV off, against 0.58 eV for predicting none, with barriers that were 0.16 eV too low on average, and nearly 0.4 eV on ZnS, ZnTe and CdTe. The difference between two contacts on one III–V crystal was worse than predicting none, and so was that between two nitrides or other such compounds on Si or Ge. On Ge, counting a later comparison, six of the seven contacts that were calculated under 0.35 eV measure 0.49 to 0.60. The ordered alloys, InAs, GaSb, AlSb, AlP, BP, BAs, BeTe, CdSe, the polar faces of CdS, compound contacts on any of these but Si and Ge, hole barriers, interface energies and the effect of changing the face are unchecked.", "properties": {"electron barrier": {"bar": "missed, with an error in a change of 0.42 eV, against a bar of 0.40 and 1.50 for predicting no change, once two partly finished cases are counted", "least_change_taken_as_resolved": "0.45 eV"}}, "failed": {"a barrier's change between two contacts on one III–V crystal": "an error in a change of 0.22 eV, against a bar of 0.40 and 0.17 for predicting no change", "a barrier's change between two nitrides or other such compounds on Si or Ge": "an error in a change of 0.36 eV, against a bar of 0.40 and 0.26 for predicting no change"}}, "notes": ["every interface is clean and at 0 K; the search lets the outer 3 to 4 Å of each crystal mix, which for a reactive metal can take up most or all of the contact, as that may be only 11 Å thick", "the search is short and can miss the lowest arrangement, and the barriers have no image lowering or band bending", "the k-mesh is shifted to leave out the zone's centre, so states at a band's very edge aren't sampled; a negative barrier means that the Fermi level lies in the band, and its size is rough", "VASP supplied the band edges' small steps from the k-mesh to the true extrema, and the spin–orbit shift"], "electron_barrier_eV": 0.48, "hole_barrier_eV": 1.69, "hse06_band_gap_eV": 2.16, "interface_energy_J_per_m2": 0.9, "interface_energy_with_no_reservoir_J_per_m2": 1.18, "values_are": "means over the cells", "cells_without_a_result": 0, "barrier_standard_error_eV": 0.07, "barrier_standard_error_is": "from the 0.14 eV by which such a contact's cells usually scatter", "chemical_potentials_against_the_elements_eV": {"Cd": -0.81, "S": -0.81, "Pd": -0.42, "Ge": -0.42}, "cells": [{"contact_face": "(100)", "contact_strains_percent": [-0.4, -4.7], "area_angstrom2": 84.8, "formula": "Cd42Ge32Pd40S42", "electron_barrier_eV": 0.41, "hole_barrier_eV": 1.75, "interface_energy_J_per_m2": 0.87, "k_mesh": [4, 2, 1], "largest_force_eV_per_angstrom": 0.065, "relaxation_settled": true, "thickest_mixed_layer_angstrom": 0.0, "contact_atoms": 72, "contact_atoms_over_3.6_angstrom_from_the_semiconductors": 52, "structure_from_the_learned_potential": {"lattice_angstrom": [[0.0, 6.778, 0.0], [-12.511, 0.0, 0.0], [-2.858, 1.678, 38.79]], "species": ["Pd", "Pd", "Pd", "Pd", "Pd", "Pd", "Pd", "Pd", "Ge", "Ge", "Ge", "Ge", "Ge", "Ge", "Ge", "Ge", "Pd", "Pd", "Pd", "Pd", "Pd", "Pd", "Pd", "Pd", "S", "Cd", "S", "Cd", "S", "Cd", "Cd", "S", "Cd", "S", "Cd", "S", "S", "Cd", "S", "S", "Cd", "Cd", "Cd", "S", "Cd", "S", "Cd", "S", "Cd", "S", "Cd", "S", "Cd", "S", "Cd", "S", "Cd", "S", "Cd", "S", "Cd", "S", "Cd", "S", "Cd", "S", "Cd", "S", "Cd", "S", "Cd", "S", "Cd", "S", "Cd", "S", "Cd", "S", "Cd", "S", "Cd", "S", "Cd", "S", "Cd", "S", "Cd", "S", "Cd", "S", "Cd", "Cd", "S", "S", "Cd", "S", "S", "S", "Cd", "Cd", "S", "Cd", "Cd", "S", "Cd", "S", "Cd", "S", "Pd", "Pd", "Pd", "Pd", "Pd", "Pd", "Pd", "Pd", "Ge", "Ge", "Ge", "Ge", "Ge", "Ge", "Ge", "Ge", "Pd", "Pd", "Pd", "Pd", "Pd", "Pd", "Pd", "Pd", "Ge", "Ge", "Ge", "Ge", "Ge", "Ge", "Ge", "Ge", "Pd", "Pd", "Pd", "Pd", "Pd", "Pd", "Pd", "Pd", "Ge", "Ge", "Ge", "Ge", "Ge", "Ge", "Ge", "Ge"], "cartesian_positions_angstrom": [[-11.993, 5.637, -16.506], [-12.013, 2.321, -16.502], [-5.737, 2.238, -16.442], [-5.742, 5.731, -16.444], [-8.153, 0.609, -16.435], [-1.848, 0.595, -16.444], [-1.857, 3.976, -16.439], [-8.099, 3.972, -16.348], [-4.223, 3.968, -15.381], [-10.496, 3.951, -15.269], [-4.226, 0.601, -15.199], [-10.638, 0.607, -15.187], [-1.059, 5.665, -14.545], [-1.078, 2.3, -14.513], [-7.304, 5.748, -14.404], [-7.205, 2.275, -14.355], [-4.914, 5.608, -13.657], [-8.838, 0.672, -13.61], [-11.29, 5.614, -13.58], [-8.778, 3.965, -13.553], [-4.829, 2.335, -13.573], [-2.533, 4.001, -13.542], [-2.45, 0.571, -13.514], [-11.346, 2.34, -13.513], [-12.272, 4.042, -11.796], [-0.063, 0.413, -11.764], [-4.349, 4.083, -11.722], [-4.312, 0.379, -11.484], [-8.373, 4.186, -11.219], [-8.452, 6.7, -11.03], [-2.007, 3.496, -10.534], [-2.097, 0.901, -10.302], [-6.278, 3.351, -10.137], [-10.613, 0.805, -10.12], [-10.488, 3.351, -10.112], [-6.31, 0.815, -10.062], [-2.075, 4.228, -8.05], [-2.073, 6.78, -7.883], [-6.216, 4.212, -7.766], [-10.452, 4.221, -7.746], [-10.498, 6.766, -7.716], [-6.226, 6.757, -7.657], [-8.336, 3.386, -6.602], [-8.366, 0.834, -6.61], [-4.075, 3.416, -6.635], [-4.107, 0.854, -6.612], [-12.591, 3.425, -6.633], [-12.583, 0.866, -6.595], [-4.17, 0.003, -4.214], [-4.17, 4.226, -4.214], [-12.511, 0.003, -4.214], [-12.511, 4.226, -4.214], [-8.341, 0.003, -4.214], [-8.341, 4.226, -4.214], [-6.256, 3.392, -3.01], [-6.256, 0.837, -3.01], [-2.085, 3.392, -3.01], [-2.085, 0.837, -3.01], [-10.426, 3.392, -3.01], [-10.426, 0.837, -3.01], [-2.085, 0.003, -0.602], [-2.085, 4.226, -0.602], [-10.426, 0.003, -0.602], [-10.426, 4.226, -0.602], [-6.256, 0.003, -0.602], [-6.256, 4.226, -0.602], [-4.17, 3.392, 0.602], [-4.17, 0.837, 0.602], [-12.511, 3.392, 0.602], [-12.511, 0.837, 0.602], [-8.341, 3.392, 0.602], [-8.341, 0.837, 0.602], [-12.511, 0.003, 3.01], [-12.511, 4.226, 3.01], [-8.341, 0.003, 3.01], [-8.341, 4.226, 3.01], [-4.17, 0.003, 3.01], [-4.17, 4.226, 3.01], [-2.085, 3.392, 4.214], [-2.085, 0.837, 4.214], [-10.426, 3.392, 4.214], [-10.426, 0.837, 4.214], [-6.256, 3.392, 4.214], [-6.256, 0.837, 4.214], [-10.349, 0.032, 6.63], [-10.352, 4.25, 6.598], [-6.354, 0.025, 6.633], [-6.324, 4.24, 6.614], [-2.092, -0.005, 6.6], [-2.063, 4.221, 6.611], [-4.204, 3.368, 7.655], [-12.44, 3.375, 7.71], [-12.487, 0.832, 7.743], [-4.212, 0.824, 7.761], [-8.355, 3.389, 7.89], [-8.354, 0.837, 8.05], [-4.121, 4.208, 10.059], [-12.334, 4.197, 10.111], [-12.461, 6.745, 10.11], [-4.154, 6.743, 10.132], [-8.336, 4.277, 10.314], [-8.426, 0.095, 10.528], [-1.981, 3.319, 11.028], [-2.064, 0.805, 11.216], [-6.111, 3.758, 11.484], [-6.087, 0.68, 11.719], [-10.385, 3.796, 11.761], [-10.671, 0.646, 11.792], [-7.993, 3.957, 13.501], [-11.614, 5.72, 13.505], [-7.919, 0.597, 13.535], [-1.668, 0.571, 13.549], [-5.615, 5.718, 13.574], [-11.664, 2.212, 13.575], [-1.602, 4.049, 13.611], [-5.536, 2.205, 13.656], [-3.238, 5.656, 14.35], [-3.146, 2.352, 14.399], [-9.372, 5.675, 14.511], [-9.382, 2.272, 14.537], [-12.314, 3.983, 15.187], [-6.22, 3.978, 15.197], [-12.458, 0.552, 15.264], [-6.23, 0.568, 15.379], [-2.343, 0.568, 16.342], [-8.588, 0.577, 16.436], [-8.594, 3.971, 16.438], [-2.293, 3.988, 16.431], [-4.706, 5.621, 16.436], [-4.704, 2.324, 16.438], [-10.957, 2.238, 16.499], [-10.944, 5.696, 16.496], [-0.85, 2.272, 17.48], [-7.112, 2.286, 17.531], [-0.832, 5.669, 17.502], [-7.105, 5.646, 17.525], [-10.243, 3.97, 18.299], [-3.961, 3.965, 18.269], [-10.217, 0.575, 18.328], [-3.955, 0.579, 18.224], [-1.578, 3.968, 19.367], [-7.856, 3.98, 19.401], [-1.576, 0.581, 19.35], [-7.846, 0.565, 19.399], [-11.731, 2.27, 19.408], [-5.451, 2.255, 19.38], [-11.722, 5.667, 19.443], [-5.455, 5.677, 19.39], [-3.065, 2.266, 20.485], [-9.351, 2.27, 20.51], [-3.089, 5.665, 20.454], [-9.347, 5.66, 20.561], [-12.467, 3.97, 21.293], [-6.193, 3.947, 21.251], [-12.457, 0.576, 21.3], [-6.197, 0.589, 21.267]]}, "structure_relaxed_in_r2scan": {"lattice_angstrom": [[0.0, 6.778, 0.0], [-12.511, 0.0, 0.0], [-2.847, 1.674, 38.852]], "species": ["Pd", "Pd", "Pd", "Pd", "Pd", "Pd", "Pd", "Pd", "Ge", "Ge", "Ge", "Ge", "Ge", "Ge", "Ge", "Ge", "Pd", "Pd", "Pd", "Pd", "Pd", "Pd", "Pd", "Pd", "S", "Cd", "S", "Cd", "S", "Cd", "Cd", "S", "Cd", "S", "Cd", "S", "S", "Cd", "S", "S", "Cd", "Cd", "Cd", "S", "Cd", "S", "Cd", "S", "Cd", "S", "Cd", "S", "Cd", "S", "Cd", "S", "Cd", "S", "Cd", "S", "Cd", "S", "Cd", "S", "Cd", "S", "Cd", "S", "Cd", "S", "Cd", "S", "Cd", "S", "Cd", "S", "Cd", "S", "Cd", "S", "Cd", "S", "Cd", "S", "Cd", "S", "Cd", "S", "Cd", "S", "Cd", "Cd", "S", "S", "Cd", "S", "S", "S", "Cd", "Cd", "S", "Cd", "Cd", "S", "Cd", "S", "Cd", "S", "Pd", "Pd", "Pd", "Pd", "Pd", "Pd", "Pd", "Pd", "Ge", "Ge", "Ge", "Ge", "Ge", "Ge", "Ge", "Ge", "Pd", "Pd", "Pd", "Pd", "Pd", "Pd", "Pd", "Pd", "Ge", "Ge", "Ge", "Ge", "Ge", "Ge", "Ge", "Ge", "Pd", "Pd", "Pd", "Pd", "Pd", "Pd", "Pd", "Pd", "Ge", "Ge", "Ge", "Ge", "Ge", "Ge", "Ge", "Ge"], "cartesian_positions_angstrom": [[-11.985, 5.68, -16.489], [-12.014, 2.296, -16.49], [-5.728, 2.257, -16.456], [-5.735, 5.73, -16.44], [-8.146, 0.612, -16.461], [-1.852, 0.605, -16.455], [-1.864, 3.976, -16.453], [-8.085, 3.998, -16.365], [-4.212, 3.981, -15.403], [-10.481, 3.956, -15.316], [-4.264, 0.61, -15.231], [-10.633, 0.624, -15.174], [-1.051, 5.691, -14.573], [-1.083, 2.28, -14.539], [-7.321, 5.737, -14.456], [-7.228, 2.313, -14.44], [-4.947, 5.604, -13.653], [-8.798, 0.68, -13.646], [-11.288, 5.6, -13.57], [-8.791, 3.974, -13.544], [-4.866, 2.356, -13.58], [-2.527, 4.019, -13.551], [-2.493, 0.565, -13.567], [-11.359, 2.383, -13.5], [-12.278, 4.047, -11.753], [-0.081, 0.43, -11.796], [-4.334, 4.068, -11.72], [-4.293, 0.411, -11.515], [-8.373, 4.176, -11.187], [-8.466, 6.691, -11.074], [-2.008, 3.487, -10.541], [-2.092, 0.905, -10.262], [-6.265, 3.348, -10.15], [-10.616, 0.793, -10.101], [-10.484, 3.334, -10.102], [-6.308, 0.805, -10.069], [-2.076, 4.221, -8.027], [-2.067, 6.769, -7.884], [-6.213, 4.21, -7.76], [-10.447, 4.216, -7.724], [-10.489, 6.758, -7.724], [-6.224, 6.753, -7.685], [-8.328, 3.374, -6.609], [-8.359, 0.827, -6.601], [-4.078, 3.404, -6.641], [-4.108, 0.846, -6.604], [-12.589, 3.411, -6.636], [-12.576, 0.859, -6.584], [-4.17, 0.003, -4.214], [-4.17, 4.226, -4.214], [-12.511, 0.003, -4.214], [-12.511, 4.226, -4.214], [-8.341, 0.003, -4.214], [-8.341, 4.226, -4.214], [-6.256, 3.392, -3.01], [-6.256, 0.837, -3.01], [-2.085, 3.392, -3.01], [-2.085, 0.837, -3.01], [-10.426, 3.392, -3.01], [-10.426, 0.837, -3.01], [-2.085, 0.003, -0.602], [-2.085, 4.226, -0.602], [-10.426, 0.003, -0.602], [-10.426, 4.226, -0.602], [-6.256, 0.003, -0.602], [-6.256, 4.226, -0.602], [-4.17, 3.392, 0.602], [-4.17, 0.837, 0.602], [-12.511, 3.392, 0.602], [-12.511, 0.837, 0.602], [-8.341, 3.392, 0.602], [-8.341, 0.837, 0.602], [-12.511, 0.003, 3.01], [-12.511, 4.226, 3.01], [-8.341, 0.003, 3.01], [-8.341, 4.226, 3.01], [-4.17, 0.003, 3.01], [-4.17, 4.226, 3.01], [-2.085, 3.392, 4.214], [-2.085, 0.837, 4.214], [-10.426, 3.392, 4.214], [-10.426, 0.837, 4.214], [-6.256, 3.392, 4.214], [-6.256, 0.837, 4.214], [-10.35, 0.019, 6.634], [-10.362, 4.245, 6.582], [-6.353, 0.012, 6.639], [-6.325, 4.233, 6.603], [-2.102, -0.015, 6.607], [-2.073, 4.216, 6.599], [-4.208, 3.363, 7.679], [-12.452, 3.366, 7.712], [-12.493, 0.827, 7.716], [-4.218, 0.822, 7.753], [-8.363, 3.373, 7.884], [-8.354, 0.826, 8.027], [-4.13, 4.201, 10.059], [-12.329, 4.187, 10.083], [-12.464, 6.724, 10.094], [-4.17, 6.741, 10.144], [-8.348, 4.282, 10.262], [-8.43, 0.086, 10.538], [-1.969, 3.323, 11.058], [-2.062, 0.808, 11.166], [-6.141, 3.79, 11.506], [-6.105, 0.666, 11.712], [-10.368, 3.818, 11.787], [-10.673, 0.649, 11.749], [-7.955, 3.947, 13.549], [-11.604, 5.754, 13.493], [-7.918, 0.605, 13.538], [-1.661, 0.581, 13.521], [-5.571, 5.731, 13.573], [-11.667, 2.197, 13.548], [-1.644, 4.056, 13.639], [-5.512, 2.206, 13.642], [-3.207, 5.685, 14.428], [-3.138, 2.336, 14.44], [-9.365, 5.655, 14.527], [-9.396, 2.287, 14.554], [-12.32, 3.986, 15.169], [-6.19, 3.979, 15.22], [-12.484, 0.555, 15.295], [-6.235, 0.575, 15.391], [-2.365, 0.588, 16.339], [-8.582, 0.591, 16.438], [-8.599, 3.966, 16.437], [-2.301, 3.99, 16.446], [-4.723, 5.623, 16.43], [-4.71, 2.328, 16.436], [-10.97, 2.261, 16.484], [-10.947, 5.678, 16.464], [-0.857, 2.27, 17.529], [-7.122, 2.294, 17.568], [-0.841, 5.693, 17.528], [-7.124, 5.65, 17.562], [-10.24, 3.977, 18.31], [-3.964, 3.969, 18.289], [-10.235, 0.573, 18.328], [-3.956, 0.578, 18.239], [-1.577, 3.969, 19.384], [-7.842, 3.989, 19.426], [-1.568, 0.591, 19.406], [-7.849, 0.569, 19.444], [-11.722, 2.291, 19.439], [-5.454, 2.252, 19.404], [-11.726, 5.651, 19.436], [-5.449, 5.679, 19.392], [-3.055, 2.274, 20.517], [-9.334, 2.277, 20.544], [-3.062, 5.672, 20.512], [-9.339, 5.67, 20.591], [-12.456, 3.986, 21.307], [-6.17, 3.948, 21.26], [-12.442, 0.574, 21.304], [-6.175, 0.593, 21.277]]}}, {"contact_face": "(110)", "contact_strains_percent": [-0.1, -0.4], "area_angstrom2": 84.8, "formula": "Cd42Ge29Pd33S42", "electron_barrier_eV": 0.54, "hole_barrier_eV": 1.62, "interface_energy_J_per_m2": 1.0, "rough_electron_barriers_at_the_semiconductors_upper_and_lower_faces_from_the_field_in_its_middle_eV": [0.61, 0.47], "k_mesh": [4, 2, 1], "largest_force_eV_per_angstrom": 0.079, "relaxation_settled": true, "thickest_mixed_layer_angstrom": 0.0, "contact_atoms": 62, "contact_atoms_over_3.6_angstrom_from_the_semiconductors": 41, "structure_from_the_learned_potential": {"lattice_angstrom": [[0.0, 6.778, 0.0], [-12.511, 0.0, 0.0], [-1.035, -0.977, 37.163]], "species": ["Pd", "Pd", "Pd", "Pd", "Ge", "Ge", "Ge", "Ge", "Pd", "Pd", "Pd", "Pd", "Ge", "Ge", "Ge", "Ge", "Pd", "Pd", "Pd", "Pd", "Pd", "S", "Cd", "Cd", "S", "S", "Cd", "S", "Cd", "Cd", "Cd", "S", "S", "S", "Cd", "S", "S", "Cd", "Cd", "Cd", "S", "Cd", "S", "Cd", "S", "Cd", "S", "Cd", "S", "Cd", "S", "Cd", "S", "Cd", "S", "Cd", "S", "Cd", "S", "Cd", "S", "Cd", "S", "Cd", "S", "Cd", "S", "Cd", "S", "Cd", "S", "Cd", "S", "Cd", "S", "Cd", "S", "Cd", "S", "Cd", "S", "Cd", "S", "Cd", "S", "Cd", "S", "S", "S", "Cd", "Cd", "Cd", "S", "Cd", "Cd", "S", "S", "S", "Cd", "S", "S", "Cd", "S", "Cd", "Cd", "Ge", "Pd", "Pd", "Pd", "Pd", "Ge", "Ge", "Ge", "Ge", "Pd", "Pd", "Pd", "Pd", "Ge", "Ge", "Ge", "Ge", "Pd", "Pd", "Pd", "Pd", "Ge", "Ge", "Ge", "Ge", "Pd", "Pd", "Pd", "Pd", "Ge", "Ge", "Ge", "Ge", "Pd", "Pd", "Pd", "Pd", "Ge", "Ge", "Ge", "Ge"], "cartesian_positions_angstrom": [[-5.424, 0.678, -16.371], [-2.333, 4.147, -16.342], [-11.744, 0.632, -16.094], [-8.622, 4.077, -16.133], [-4.716, 5.057, -15.643], [-10.99, 5.006, -15.557], [-3.786, 2.286, -15.33], [-10.087, 2.254, -15.087], [-6.111, 3.104, -14.92], [-0.01, 3.136, -14.837], [-9.22, 6.538, -14.593], [-3.051, 6.659, -14.606], [-6.702, 0.689, -14.152], [-0.728, 0.887, -13.921], [-1.735, 4.689, -13.889], [-7.71, 4.707, -13.759], [-12.014, 5.528, -13.359], [-8.352, 2.327, -13.342], [-5.424, 5.509, -13.294], [-2.541, 2.45, -13.234], [-10.975, 1.367, -12.938], [-4.182, 3.86, -11.848], [-4.079, 0.536, -11.851], [-8.594, 0.092, -11.668], [-8.366, 4.134, -11.439], [-12.473, 4.351, -11.216], [-0.115, 0.119, -10.937], [-6.317, 0.666, -10.433], [-6.189, 3.219, -10.336], [-2.19, 3.556, -10.236], [-10.445, 3.443, -10.092], [-10.408, 0.9, -10.058], [-2.272, 0.956, -10.097], [-6.232, 4.173, -7.962], [-6.254, 6.741, -7.987], [-2.12, 4.251, -7.806], [-10.384, 4.238, -7.705], [-2.17, 6.793, -7.707], [-10.4, 6.775, -7.647], [-8.249, 3.377, -6.608], [-8.254, 0.821, -6.627], [-4.21, 3.395, -6.614], [-4.278, 0.838, -6.616], [-12.532, 3.414, -6.614], [-12.547, 0.856, -6.613], [-4.17, 0.003, -4.214], [-4.17, 4.226, -4.214], [-12.511, 0.003, -4.214], [-12.511, 4.226, -4.214], [-8.341, 0.003, -4.214], [-8.341, 4.226, -4.214], [-6.256, 3.392, -3.01], [-6.256, 0.837, -3.01], [-2.085, 3.392, -3.01], [-2.085, 0.837, -3.01], [-10.426, 3.392, -3.01], [-10.426, 0.837, -3.01], [-2.085, 0.003, -0.602], [-2.085, 4.226, -0.602], [-10.426, 0.003, -0.602], [-10.426, 4.226, -0.602], [-6.256, 0.003, -0.602], [-6.256, 4.226, -0.602], [-4.17, 3.392, 0.602], [-4.17, 0.837, 0.602], [-12.511, 3.392, 0.602], [-12.511, 0.837, 0.602], [-8.341, 3.392, 0.602], [-8.341, 0.837, 0.602], [-12.511, 0.003, 3.01], [-12.511, 4.226, 3.01], [-8.341, 0.003, 3.01], [-8.341, 4.226, 3.01], [-4.17, 0.003, 3.01], [-4.17, 4.226, 3.01], [-2.085, 3.392, 4.214], [-2.085, 0.837, 4.214], [-10.426, 3.392, 4.214], [-10.426, 0.837, 4.214], [-6.256, 3.392, 4.214], [-6.256, 0.837, 4.214], [-10.362, -0.057, 6.572], [-10.384, 4.18, 6.642], [-6.204, 0.001, 6.617], [-6.209, 4.214, 6.633], [-2.184, -0.014, 6.596], [-2.158, 4.207, 6.647], [-12.512, 0.847, 7.58], [-8.316, 0.799, 7.788], [-0.026, 3.386, 7.743], [-8.272, 3.351, 7.826], [-4.2, 3.374, 7.951], [-4.177, 0.817, 7.939], [-0.061, 6.744, 9.887], [-8.208, 6.636, 10.14], [-0.01, 4.211, 10.167], [-8.227, 4.119, 10.257], [-4.27, 4.227, 10.424], [-4.128, -0.009, 10.393], [-10.431, 0.763, 11.126], [-1.944, 0.902, 11.266], [-10.411, 3.356, 11.318], [-6.269, 0.879, 11.383], [-2.053, 3.44, 11.427], [-6.315, 3.425, 11.902], [-11.234, 6.471, 13.023], [-0.946, 0.763, 13.501], [-3.929, 4.253, 13.41], [-7.285, 0.745, 13.537], [-10.249, 4.35, 13.776], [-7.91, 5.188, 13.826], [-1.697, 5.23, 13.947], [-8.955, 2.354, 14.28], [-2.637, 2.407, 14.373], [-6.492, 3.357, 14.808], [-0.285, 3.396, 14.974], [-9.633, 0.035, 15.055], [-3.351, 0.049, 15.03], [-12.029, 0.992, 15.456], [-5.719, 0.925, 15.374], [-4.772, 4.904, 15.699], [-11.125, 4.98, 16.007], [-7.213, 5.87, 16.328], [-0.96, 5.853, 16.458], [-10.339, 2.554, 16.449], [-4.119, 2.492, 16.482], [-7.921, 3.415, 16.897], [-1.708, 3.393, 16.981], [-8.913, 0.653, 17.429], [-2.638, 0.639, 17.374], [-6.503, 1.53, 17.887], [-0.219, 1.562, 17.918], [-9.589, 4.98, 17.99], [-3.377, 4.967, 17.93], [-5.781, 5.844, 18.393], [-12.041, 5.888, 18.573], [-11.058, 3.108, 18.929], [-4.877, 3.142, 18.841], [-7.254, 3.994, 19.437], [-0.96, 4.028, 19.456], [-10.379, 0.625, 19.588], [-4.096, 0.664, 19.408], [-7.978, 1.565, 19.956], [-1.669, 1.525, 19.991], [-8.889, 5.572, 20.479], [-2.66, 5.629, 20.44]]}, "structure_relaxed_in_r2scan": {"lattice_angstrom": [[0.0, 6.778, 0.0], [-12.511, 0.0, 0.0], [-1.003, -0.944, 37.166]], "species": ["Pd", "Pd", "Pd", "Pd", "Ge", "Ge", "Ge", "Ge", "Pd", "Pd", "Pd", "Pd", "Ge", "Ge", "Ge", "Ge", "Pd", "Pd", "Pd", "Pd", "Pd", "S", "Cd", "Cd", "S", "S", "Cd", "S", "Cd", "Cd", "Cd", "S", "S", "S", "Cd", "S", "S", "Cd", "Cd", "Cd", "S", "Cd", "S", "Cd", "S", "Cd", "S", "Cd", "S", "Cd", "S", "Cd", "S", "Cd", "S", "Cd", "S", "Cd", "S", "Cd", "S", "Cd", "S", "Cd", "S", "Cd", "S", "Cd", "S", "Cd", "S", "Cd", "S", "Cd", "S", "Cd", "S", "Cd", "S", "Cd", "S", "Cd", "S", "Cd", "S", "Cd", "S", "S", "S", "Cd", "Cd", "Cd", "S", "Cd", "Cd", "S", "S", "S", "Cd", "S", "S", "Cd", "S", "Cd", "Cd", "Ge", "Pd", "Pd", "Pd", "Pd", "Ge", "Ge", "Ge", "Ge", "Pd", "Pd", "Pd", "Pd", "Ge", "Ge", "Ge", "Ge", "Pd", "Pd", "Pd", "Pd", "Ge", "Ge", "Ge", "Ge", "Pd", "Pd", "Pd", "Pd", "Ge", "Ge", "Ge", "Ge", "Pd", "Pd", "Pd", "Pd", "Ge", "Ge", "Ge", "Ge"], "cartesian_positions_angstrom": [[-5.456, 0.679, -16.392], [-2.346, 4.106, -16.323], [-11.763, 0.624, -16.151], [-8.633, 4.068, -16.141], [-4.708, 5.05, -15.658], [-10.999, 4.985, -15.575], [-3.816, 2.269, -15.342], [-10.126, 2.234, -15.106], [-6.133, 3.114, -14.911], [-0.037, 3.126, -14.849], [-9.261, 6.54, -14.622], [-3.068, 6.695, -14.603], [-6.696, 0.715, -14.115], [-0.729, 0.862, -13.927], [-1.724, 4.735, -13.92], [-7.715, 4.724, -13.782], [-11.998, 5.512, -13.367], [-8.384, 2.354, -13.372], [-5.415, 5.513, -13.319], [-2.51, 2.5, -13.285], [-10.96, 1.327, -12.958], [-4.146, 3.836, -11.83], [-4.052, 0.565, -11.897], [-8.608, 0.128, -11.684], [-8.322, 4.171, -11.427], [-12.457, 4.408, -11.143], [-0.094, 0.172, -10.983], [-6.303, 0.661, -10.436], [-6.177, 3.204, -10.354], [-2.157, 3.564, -10.232], [-10.403, 3.459, -10.114], [-10.398, 0.927, -10.016], [-2.262, 0.965, -10.086], [-6.227, 4.168, -7.965], [-6.254, 6.736, -8.0], [-2.119, 4.26, -7.783], [-10.377, 4.244, -7.697], [-2.167, 6.799, -7.722], [-10.402, 6.775, -7.648], [-8.247, 3.374, -6.618], [-8.248, 0.823, -6.617], [-4.209, 3.389, -6.621], [-4.278, 0.837, -6.609], [-12.524, 3.411, -6.627], [-12.55, 0.859, -6.599], [-4.17, 0.003, -4.214], [-4.17, 4.226, -4.214], [-12.511, 0.003, -4.214], [-12.511, 4.226, -4.214], [-8.341, 0.003, -4.214], [-8.341, 4.226, -4.214], [-6.256, 3.392, -3.01], [-6.256, 0.837, -3.01], [-2.085, 3.392, -3.01], [-2.085, 0.837, -3.01], [-10.426, 3.392, -3.01], [-10.426, 0.837, -3.01], [-2.085, 0.003, -0.602], [-2.085, 4.226, -0.602], [-10.426, 0.003, -0.602], [-10.426, 4.226, -0.602], [-6.256, 0.003, -0.602], [-6.256, 4.226, -0.602], [-4.17, 3.392, 0.602], [-4.17, 0.837, 0.602], [-12.511, 3.392, 0.602], [-12.511, 0.837, 0.602], [-8.341, 3.392, 0.602], [-8.341, 0.837, 0.602], [-12.511, 0.003, 3.01], [-12.511, 4.226, 3.01], [-8.341, 0.003, 3.01], [-8.341, 4.226, 3.01], [-4.17, 0.003, 3.01], [-4.17, 4.226, 3.01], [-2.085, 3.392, 4.214], [-2.085, 0.837, 4.214], [-10.426, 3.392, 4.214], [-10.426, 0.837, 4.214], [-6.256, 3.392, 4.214], [-6.256, 0.837, 4.214], [-10.372, -0.059, 6.582], [-10.387, 4.181, 6.631], [-6.218, 0.001, 6.631], [-6.229, 4.22, 6.62], [-2.19, -0.018, 6.604], [-2.173, 4.21, 6.632], [-12.522, 0.848, 7.578], [-8.33, 0.8, 7.79], [-0.033, 3.385, 7.73], [-8.282, 3.35, 7.851], [-4.219, 3.372, 7.946], [-4.184, 0.822, 7.928], [-0.098, 6.752, 9.906], [-8.261, 6.646, 10.166], [-0.04, 4.217, 10.124], [-8.246, 4.124, 10.26], [-4.315, 4.254, 10.377], [-4.166, 0.015, 10.404], [-10.493, 0.769, 11.128], [-1.979, 0.935, 11.276], [-10.447, 3.376, 11.351], [-6.316, 0.886, 11.394], [-2.103, 3.491, 11.389], [-6.306, 3.424, 11.929], [-11.258, 6.414, 13.03], [-0.969, 0.725, 13.532], [-3.918, 4.22, 13.467], [-7.288, 0.669, 13.578], [-10.262, 4.323, 13.818], [-7.928, 5.129, 13.881], [-1.666, 5.182, 13.924], [-8.934, 2.342, 14.255], [-2.594, 2.403, 14.403], [-6.466, 3.311, 14.814], [-0.256, 3.37, 15.022], [-9.624, 0.023, 15.074], [-3.337, 0.01, 15.051], [-11.966, 0.996, 15.425], [-5.692, 0.926, 15.369], [-4.82, 4.92, 15.732], [-11.114, 4.983, 16.051], [-7.22, 5.878, 16.325], [-0.949, 5.876, 16.396], [-10.326, 2.57, 16.479], [-4.114, 2.505, 16.486], [-7.922, 3.419, 16.911], [-1.723, 3.424, 16.997], [-8.896, 0.676, 17.422], [-2.623, 0.662, 17.37], [-6.475, 1.539, 17.876], [-0.227, 1.575, 17.88], [-9.577, 4.997, 18.037], [-3.354, 5.019, 17.929], [-5.761, 5.863, 18.39], [-12.042, 5.903, 18.555], [-11.065, 3.129, 18.934], [-4.852, 3.167, 18.834], [-7.231, 4.024, 19.408], [-0.969, 4.031, 19.446], [-10.36, 0.665, 19.558], [-4.092, 0.693, 19.399], [-7.95, 1.606, 19.946], [-1.658, 1.538, 19.968], [-8.873, 5.594, 20.47], [-2.651, 5.642, 20.43]]}}, {"contact_face": "(001)", "contact_strains_percent": [4.9, -1.6], "area_angstrom2": 84.8, "formula": "Cd42Ge32Pd40S42", "electron_barrier_eV": 0.52, "hole_barrier_eV": 1.65, "interface_energy_J_per_m2": 0.88, "k_mesh": [4, 2, 1], "largest_force_eV_per_angstrom": 0.045, "relaxation_settled": true, "thickest_mixed_layer_angstrom": 0.0, "contact_atoms": 72, "contact_atoms_over_3.6_angstrom_from_the_semiconductors": 50, "structure_from_the_learned_potential": {"lattice_angstrom": [[0.0, 6.778, 0.0], [-12.511, 0.0, 0.0], [-1.584, 2.562, 39.134]], "species": ["Pd", "Pd", "Pd", "Pd", "Ge", "Ge", "Ge", "Ge", "Ge", "Ge", "Ge", "Ge", "Pd", "Pd", "Pd", "Pd", "Pd", "Pd", "Pd", "Pd", "Cd", "Cd", "S", "S", "Cd", "S", "S", "S", "Cd", "S", "Cd", "Cd", "Cd", "S", "Cd", "Cd", "S", "S", "Cd", "S", "Cd", "S", "Cd", "S", "Cd", "S", "Cd", "S", "Cd", "S", "Cd", "S", "Cd", "S", "Cd", "S", "Cd", "S", "Cd", "S", "Cd", "S", "Cd", "S", "Cd", "S", "Cd", "S", "Cd", "S", "Cd", "S", "Cd", "S", "Cd", "S", "Cd", "S", "Cd", "S", "Cd", "S", "Cd", "S", "Cd", "S", "S", "S", "Cd", "Cd", "S", "Cd", "Cd", "Cd", "S", "Cd", "S", "S", "S", "Cd", "S", "S", "Cd", "Cd", "Pd", "Pd", "Pd", "Pd", "Pd", "Pd", "Pd", "Pd", "Ge", "Ge", "Ge", "Ge", "Ge", "Ge", "Ge", "Ge", "Pd", "Pd", "Pd", "Pd", "Pd", "Pd", "Pd", "Pd", "Ge", "Ge", "Ge", "Ge", "Ge", "Ge", "Ge", "Ge", "Pd", "Pd", "Pd", "Pd", "Pd", "Pd", "Pd", "Pd", "Ge", "Ge", "Ge", "Ge", "Ge", "Ge", "Ge", "Ge", "Pd", "Pd", "Pd", "Pd"], "cartesian_positions_angstrom": [[-4.222, 0.553, -16.157], [-7.368, 5.65, -16.156], [-1.104, 2.223, -16.127], [-10.487, 3.931, -16.104], [-7.928, 3.251, -15.409], [-4.804, 4.919, -15.38], [-1.646, 6.581, -15.338], [-11.057, 1.517, -15.308], [-2.108, 3.745, -14.424], [-8.305, 0.464, -14.424], [-11.319, 5.483, -14.36], [-5.151, 2.117, -14.368], [-5.879, 6.594, -13.869], [-2.744, 1.389, -13.808], [-8.887, 4.871, -13.808], [-12.156, 3.114, -13.778], [-0.984, 5.578, -13.194], [-4.201, 4.026, -13.185], [-7.333, 2.356, -13.162], [-10.444, 0.59, -13.077], [-0.377, 1.185, -11.907], [-4.124, 0.133, -11.689], [-8.303, 4.055, -11.516], [-0.043, 3.983, -11.461], [-8.19, 6.68, -11.442], [-4.196, 4.454, -10.868], [-10.473, 0.754, -10.464], [-6.208, 0.797, -10.232], [-10.389, 3.323, -10.261], [-2.185, 0.877, -10.181], [-6.285, 3.318, -10.085], [-2.091, 3.416, -10.018], [-10.44, -0.031, -7.97], [-10.413, 4.194, -7.892], [-6.255, -0.028, -7.804], [-2.067, 0.013, -7.784], [-6.311, 4.204, -7.722], [-2.046, 4.252, -7.656], [-8.397, 3.34, -6.584], [-8.39, 0.788, -6.67], [-4.187, 3.383, -6.6], [-4.177, 0.831, -6.618], [-12.44, 3.367, -6.592], [-12.453, 0.817, -6.652], [-4.17, 0.003, -4.214], [-4.17, 4.226, -4.214], [-12.511, 0.003, -4.214], [-12.511, 4.226, -4.214], [-8.341, 0.003, -4.214], [-8.341, 4.226, -4.214], [-6.256, 3.392, -3.01], [-6.256, 0.837, -3.01], [-2.085, 3.392, -3.01], [-2.085, 0.837, -3.01], [-10.426, 3.392, -3.01], [-10.426, 0.837, -3.01], [-2.085, 0.003, -0.602], [-2.085, 4.226, -0.602], [-10.426, 0.003, -0.602], [-10.426, 4.226, -0.602], [-6.256, 0.003, -0.602], [-6.256, 4.226, -0.602], [-4.17, 3.392, 0.602], [-4.17, 0.837, 0.602], [-12.511, 3.392, 0.602], [-12.511, 0.837, 0.602], [-8.341, 3.392, 0.602], [-8.341, 0.837, 0.602], [-12.511, 0.003, 3.01], [-12.511, 4.226, 3.01], [-8.341, 0.003, 3.01], [-8.341, 4.226, 3.01], [-4.17, 0.003, 3.01], [-4.17, 4.226, 3.01], [-2.085, 3.392, 4.214], [-2.085, 0.837, 4.214], [-10.426, 3.392, 4.214], [-10.426, 0.837, 4.214], [-6.256, 3.392, 4.214], [-6.256, 0.837, 4.214], [-10.445, -0.005, 6.599], [-10.432, 4.221, 6.619], [-6.186, -0.023, 6.589], [-6.197, 4.205, 6.654], [-2.144, -0.049, 6.582], [-2.13, 4.178, 6.672], [-8.302, 0.865, 7.652], [-0.059, 0.816, 7.722], [-8.322, 3.402, 7.784], [-12.508, 3.362, 7.807], [-4.16, 0.813, 7.888], [-4.182, 3.364, 7.97], [-8.346, 0.029, 10.012], [-0.03, 6.707, 10.084], [-8.442, 4.267, 10.18], [-4.143, -0.055, 10.256], [-12.46, 4.187, 10.234], [-4.218, 4.154, 10.461], [-10.449, 1.065, 10.863], [-1.937, 3.305, 11.442], [-6.306, 0.614, 11.456], [-2.054, 0.675, 11.504], [-10.378, 3.517, 11.692], [-6.642, 4.597, 11.908], [-4.2, 4.0, 13.067], [-1.1, 5.767, 13.148], [-10.478, 0.66, 13.182], [-7.252, 2.212, 13.188], [-5.909, 6.53, 13.769], [-2.637, 1.508, 13.792], [-9.019, 4.802, 13.805], [-12.154, 3.22, 13.858], [-11.43, 5.523, 14.361], [-5.073, 2.12, 14.354], [-8.38, 0.38, 14.418], [-2.063, 3.876, 14.418], [-4.817, 4.931, 15.298], [-7.916, 3.216, 15.333], [-11.081, 1.549, 15.377], [-1.693, 6.662, 15.396], [-4.237, 0.568, 16.093], [-7.372, 5.636, 16.118], [-1.128, 2.28, 16.144], [-10.503, 3.96, 16.15], [-8.913, 1.436, 16.831], [-5.759, 3.128, 16.791], [-12.06, 6.498, 16.824], [-2.7, 4.826, 16.797], [-6.37, 0.699, 17.505], [-3.256, 2.384, 17.532], [-9.496, 5.78, 17.528], [-0.118, 4.08, 17.541], [-9.912, 3.015, 18.5], [-6.777, 4.708, 18.479], [-0.524, 1.314, 18.496], [-3.664, 6.419, 18.487], [-7.328, 2.29, 19.192], [-4.213, 3.986, 19.205], [-10.482, 0.586, 19.203], [-1.124, 5.663, 19.205], [-5.785, 6.523, 19.912], [-2.643, 1.438, 19.926], [-8.916, 4.826, 19.922], [-12.047, 3.132, 19.927], [-8.34, 0.476, 20.621], [-5.212, 2.171, 20.626], [-11.497, 5.56, 20.635], [-2.09, 3.851, 20.653], [-7.933, 3.235, 21.588], [-4.809, 4.938, 21.597], [-11.083, 1.531, 21.6], [-1.688, 6.621, 21.616], [-10.524, 3.976, 22.327], [-7.363, 5.659, 22.299], [-1.079, 2.272, 22.336], [-4.224, 0.587, 22.292]]}, "structure_relaxed_in_r2scan": {"lattice_angstrom": [[0.0, 6.778, 0.0], [-12.511, 0.0, 0.0], [-1.564, 2.556, 39.151]], "species": ["Pd", "Pd", "Pd", "Pd", "Ge", "Ge", "Ge", "Ge", "Ge", "Ge", "Ge", "Ge", "Pd", "Pd", "Pd", "Pd", "Pd", "Pd", "Pd", "Pd", "Cd", "Cd", "S", "S", "Cd", "S", "S", "S", "Cd", "S", "Cd", "Cd", "Cd", "S", "Cd", "Cd", "S", "S", "Cd", "S", "Cd", "S", "Cd", "S", "Cd", "S", "Cd", "S", "Cd", "S", "Cd", "S", "Cd", "S", "Cd", "S", "Cd", "S", "Cd", "S", "Cd", "S", "Cd", "S", "Cd", "S", "Cd", "S", "Cd", "S", "Cd", "S", "Cd", "S", "Cd", "S", "Cd", "S", "Cd", "S", "Cd", "S", "Cd", "S", "Cd", "S", "S", "S", "Cd", "Cd", "S", "Cd", "Cd", "Cd", "S", "Cd", "S", "S", "S", "Cd", "S", "S", "Cd", "Cd", "Pd", "Pd", "Pd", "Pd", "Pd", "Pd", "Pd", "Pd", "Ge", "Ge", "Ge", "Ge", "Ge", "Ge", "Ge", "Ge", "Pd", "Pd", "Pd", "Pd", "Pd", "Pd", "Pd", "Pd", "Ge", "Ge", "Ge", "Ge", "Ge", "Ge", "Ge", "Ge", "Pd", "Pd", "Pd", "Pd", "Pd", "Pd", "Pd", "Pd", "Ge", "Ge", "Ge", "Ge", "Ge", "Ge", "Ge", "Ge", "Pd", "Pd", "Pd", "Pd"], "cartesian_positions_angstrom": [[-4.273, 0.578, -16.19], [-7.323, 5.638, -16.157], [-1.123, 2.201, -16.138], [-10.51, 3.899, -16.11], [-7.925, 3.256, -15.429], [-4.836, 4.95, -15.383], [-1.659, 6.551, -15.321], [-11.09, 1.498, -15.312], [-2.111, 3.725, -14.433], [-8.282, 0.452, -14.436], [-11.339, 5.492, -14.388], [-5.158, 2.171, -14.388], [-5.866, 6.65, -13.865], [-2.786, 1.365, -13.841], [-8.908, 4.87, -13.819], [-12.153, 3.105, -13.788], [-0.99, 5.566, -13.179], [-4.215, 4.074, -13.191], [-7.359, 2.376, -13.168], [-10.444, 0.598, -13.076], [-0.381, 1.154, -11.923], [-4.069, 0.123, -11.7], [-8.297, 4.066, -11.523], [-0.048, 3.98, -11.461], [-8.184, 6.694, -11.477], [-4.186, 4.46, -10.849], [-10.438, 0.772, -10.438], [-6.194, 0.787, -10.229], [-10.388, 3.329, -10.276], [-2.168, 0.902, -10.141], [-6.28, 3.309, -10.119], [-2.08, 3.434, -10.006], [-10.427, -0.029, -7.974], [-10.412, 4.195, -7.889], [-6.25, -0.036, -7.817], [-2.062, 0.012, -7.775], [-6.313, 4.197, -7.735], [-2.044, 4.257, -7.632], [-8.392, 3.336, -6.592], [-8.38, 0.79, -6.658], [-4.193, 3.378, -6.609], [-4.18, 0.832, -6.611], [-12.438, 3.359, -6.596], [-12.441, 0.817, -6.64], [-4.17, 0.003, -4.214], [-4.17, 4.226, -4.214], [-12.511, 0.003, -4.214], [-12.511, 4.226, -4.214], [-8.341, 0.003, -4.214], [-8.341, 4.226, -4.214], [-6.256, 3.392, -3.01], [-6.256, 0.837, -3.01], [-2.085, 3.392, -3.01], [-2.085, 0.837, -3.01], [-10.426, 3.392, -3.01], [-10.426, 0.837, -3.01], [-2.085, 0.003, -0.602], [-2.085, 4.226, -0.602], [-10.426, 0.003, -0.602], [-10.426, 4.226, -0.602], [-6.256, 0.003, -0.602], [-6.256, 4.226, -0.602], [-4.17, 3.392, 0.602], [-4.17, 0.837, 0.602], [-12.511, 3.392, 0.602], [-12.511, 0.837, 0.602], [-8.341, 3.392, 0.602], [-8.341, 0.837, 0.602], [-12.511, 0.003, 3.01], [-12.511, 4.226, 3.01], [-8.341, 0.003, 3.01], [-8.341, 4.226, 3.01], [-4.17, 0.003, 3.01], [-4.17, 4.226, 3.01], [-2.085, 3.392, 4.214], [-2.085, 0.837, 4.214], [-10.426, 3.392, 4.214], [-10.426, 0.837, 4.214], [-6.256, 3.392, 4.214], [-6.256, 0.837, 4.214], [-10.449, -0.009, 6.608], [-10.433, 4.223, 6.61], [-6.185, -0.027, 6.596], [-6.188, 4.21, 6.639], [-2.138, -0.05, 6.592], [-2.125, 4.183, 6.656], [-8.302, 0.873, 7.63], [-0.057, 0.815, 7.73], [-8.317, 3.404, 7.779], [-12.505, 3.357, 7.813], [-4.159, 0.812, 7.885], [-4.173, 3.364, 7.969], [-8.341, 0.051, 10.002], [-0.025, 6.708, 10.115], [-8.426, 4.298, 10.144], [-4.144, -0.05, 10.272], [-12.451, 4.187, 10.221], [-4.191, 4.172, 10.43], [-10.445, 1.086, 10.841], [-1.934, 3.322, 11.46], [-6.314, 0.609, 11.454], [-2.048, 0.695, 11.505], [-10.332, 3.522, 11.698], [-6.645, 4.564, 11.931], [-4.185, 4.022, 13.06], [-1.1, 5.782, 13.143], [-10.487, 0.694, 13.183], [-7.255, 2.192, 13.178], [-5.891, 6.519, 13.784], [-2.656, 1.515, 13.793], [-9.056, 4.761, 13.841], [-12.129, 3.268, 13.86], [-11.423, 5.566, 14.388], [-5.085, 2.138, 14.374], [-8.379, 0.346, 14.42], [-2.029, 3.87, 14.424], [-4.826, 4.915, 15.303], [-7.914, 3.181, 15.322], [-11.106, 1.562, 15.381], [-1.68, 6.665, 15.394], [-4.23, 0.546, 16.087], [-7.388, 5.608, 16.128], [-1.09, 2.268, 16.147], [-10.538, 3.958, 16.186], [-8.963, 1.424, 16.816], [-5.751, 3.12, 16.797], [-12.044, 6.515, 16.84], [-2.672, 4.818, 16.787], [-6.394, 0.699, 17.496], [-3.258, 2.375, 17.538], [-9.52, 5.785, 17.534], [-0.138, 4.097, 17.576], [-9.915, 3.001, 18.518], [-6.753, 4.702, 18.484], [-0.528, 1.31, 18.525], [-3.641, 6.401, 18.478], [-7.368, 2.296, 19.163], [-4.201, 3.987, 19.207], [-10.489, 0.586, 19.224], [-1.142, 5.676, 19.217], [-5.772, 6.535, 19.896], [-2.7, 1.431, 19.957], [-8.934, 4.838, 19.923], [-12.052, 3.126, 19.959], [-8.321, 0.477, 20.616], [-5.224, 2.172, 20.618], [-11.479, 5.542, 20.652], [-2.062, 3.834, 20.659], [-7.947, 3.259, 21.57], [-4.813, 4.946, 21.591], [-11.082, 1.518, 21.62], [-1.72, 6.618, 21.625], [-10.512, 3.961, 22.358], [-7.314, 5.683, 22.28], [-1.076, 2.252, 22.351], [-4.27, 0.587, 22.322]]}}, {"contact_face": "(100)", "contact_strains_percent": [1.1, -6.2], "area_angstrom2": 84.8, "formula": "Cd42Ge40Pd48S42", "electron_barrier_eV": 0.44, "hole_barrier_eV": 1.72, "interface_energy_J_per_m2": 0.87, "k_mesh": [4, 2, 1], "largest_force_eV_per_angstrom": 0.063, "relaxation_settled": true, "thickest_mixed_layer_angstrom": 0.0, "contact_atoms": 88, "contact_atoms_over_3.6_angstrom_from_the_semiconductors": 66, "structure_from_the_learned_potential": {"lattice_angstrom": [[0.0, 6.778, 0.0], [-12.511, 0.0, 0.0], [-2.495, 0.11, 41.746]], "species": ["Pd", "Pd", "Pd", "Pd", "Pd", "Pd", "Pd", "Pd", "Ge", "Ge", "Ge", "Ge", "Ge", "Ge", "Ge", "Pd", "Ge", "Pd", "Pd", "Pd", "Pd", "Pd", "Pd", "Pd", "S", "Cd", "Cd", "S", "Cd", "S", "Cd", "S", "S", "Cd", "S", "Cd", "S", "Cd", "S", "Cd", "S", "Cd", "Cd", "S", "Cd", "S", "Cd", "S", "Cd", "S", "Cd", "S", "Cd", "S", "Cd", "S", "Cd", "S", "Cd", "S", "Cd", "S", "Cd", "S", "Cd", "S", "Cd", "S", "Cd", "S", "Cd", "S", "Cd", "S", "Cd", "S", "Cd", "S", "Cd", "S", "Cd", "S", "Cd", "S", "Cd", "S", "Cd", "S", "Cd", "S", "Cd", "Cd", "S", "Cd", "S", "S", "S", "Cd", "S", "S", "Cd", "Cd", "Cd", "S", "Cd", "S", "Cd", "S", "Pd", "Pd", "Pd", "Pd", "Pd", "Pd", "Pd", "Pd", "Ge", "Ge", "Ge", "Ge", "Ge", "Ge", "Ge", "Ge", "Pd", "Pd", "Pd", "Pd", "Pd", "Pd", "Pd", "Pd", "Ge", "Ge", "Ge", "Ge", "Ge", "Ge", "Ge", "Ge", "Pd", "Pd", "Pd", "Pd", "Pd", "Pd", "Pd", "Pd", "Ge", "Ge", "Ge", "Ge", "Ge", "Ge", "Ge", "Ge", "Pd", "Pd", "Pd", "Pd", "Pd", "Pd", "Pd", "Pd", "Ge", "Ge", "Ge", "Ge", "Ge", "Ge", "Ge", "Ge"], "cartesian_positions_angstrom": [[-4.329, 0.928, -16.512], [-7.359, 5.974, -16.5], [-1.022, 2.608, -16.432], [-10.466, 4.352, -16.47], [-10.016, 0.335, -16.431], [-0.659, 5.43, -16.316], [-3.787, 3.691, -16.326], [-6.987, 2.014, -16.371], [-8.242, 3.926, -15.295], [-5.129, 5.682, -15.27], [-11.259, 2.263, -15.225], [-8.207, 0.438, -14.518], [-11.34, 5.66, -14.439], [-2.49, 2.453, -14.38], [-5.331, 2.072, -14.273], [-0.65, 0.714, -14.27], [-1.905, 5.371, -14.077], [-3.619, 0.327, -13.838], [-0.321, 3.545, -13.708], [-6.947, 5.242, -13.658], [-4.136, 4.193, -13.593], [-10.025, 3.742, -13.581], [-10.372, 0.872, -13.414], [-7.592, 2.439, -13.354], [-8.283, 4.23, -11.622], [-0.057, 0.135, -11.613], [-8.277, 0.165, -11.59], [-0.069, 4.275, -11.429], [-4.187, 6.752, -11.184], [-4.185, 4.208, -11.196], [-10.464, 3.378, -10.358], [-10.418, 0.826, -10.323], [-2.041, 0.849, -10.178], [-6.308, 3.361, -10.162], [-6.311, 0.823, -10.149], [-2.046, 3.386, -10.117], [-10.411, 4.207, -7.94], [-10.428, -0.011, -7.88], [-6.289, 4.212, -7.783], [-2.05, 0.007, -7.774], [-2.071, 4.234, -7.738], [-6.282, 6.76, -7.733], [-8.392, 3.392, -6.61], [-8.387, 0.835, -6.618], [-4.182, 3.386, -6.604], [-4.168, 0.831, -6.621], [-12.454, 3.404, -6.619], [-12.465, 0.845, -6.621], [-4.17, 0.003, -4.214], [-4.17, 4.226, -4.214], [-12.511, 0.003, -4.214], [-12.511, 4.226, -4.214], [-8.341, 0.003, -4.214], [-8.341, 4.226, -4.214], [-6.256, 3.392, -3.01], [-6.256, 0.837, -3.01], [-2.085, 3.392, -3.01], [-2.085, 0.837, -3.01], [-10.426, 3.392, -3.01], [-10.426, 0.837, -3.01], [-2.085, 0.003, -0.602], [-2.085, 4.226, -0.602], [-10.426, 0.003, -0.602], [-10.426, 4.226, -0.602], [-6.256, 0.003, -0.602], [-6.256, 4.226, -0.602], [-4.17, 3.392, 0.602], [-4.17, 0.837, 0.602], [-12.511, 3.392, 0.602], [-12.511, 0.837, 0.602], [-8.341, 3.392, 0.602], [-8.341, 0.837, 0.602], [-12.511, 0.003, 3.01], [-12.511, 4.226, 3.01], [-8.341, 0.003, 3.01], [-8.341, 4.226, 3.01], [-4.17, 0.003, 3.01], [-4.17, 4.226, 3.01], [-2.085, 3.392, 4.214], [-2.085, 0.837, 4.214], [-10.426, 3.392, 4.214], [-10.426, 0.837, 4.214], [-6.256, 3.392, 4.214], [-6.256, 0.837, 4.214], [-10.497, 0.028, 6.623], [-10.463, 4.248, 6.608], [-6.246, 0.007, 6.614], [-6.274, 4.227, 6.613], [-2.043, 0.028, 6.622], [-2.027, 4.244, 6.598], [-4.139, 3.366, 7.667], [-8.384, 3.396, 7.77], [-8.372, 0.845, 7.758], [-12.5, 3.385, 7.84], [-4.144, 0.824, 7.819], [-0.016, 0.835, 7.979], [-4.097, 4.221, 10.058], [-8.414, 6.77, 10.131], [-8.396, 4.224, 10.185], [-12.477, 4.277, 10.253], [-4.08, 6.761, 10.226], [-0.078, 0.084, 10.433], [-6.206, 3.314, 11.057], [-6.276, 0.792, 11.198], [-2.083, 3.653, 11.487], [-10.359, 0.856, 11.604], [-10.418, 3.702, 11.658], [-2.195, 0.736, 11.824], [-9.974, 5.991, 13.463], [-0.312, 4.35, 13.544], [-3.519, 2.581, 13.53], [-6.607, 0.968, 13.55], [-3.057, 5.515, 13.556], [-0.137, 0.45, 13.646], [-9.422, 1.995, 13.685], [-6.286, 3.817, 13.734], [-7.66, 5.718, 14.418], [-1.307, 2.416, 14.588], [-4.432, 0.572, 14.536], [-10.645, 3.971, 14.578], [-4.372, 4.131, 15.186], [-1.304, 5.767, 15.276], [-10.795, 0.66, 15.302], [-7.591, 2.413, 15.284], [-9.417, 5.525, 16.384], [-6.294, 0.446, 16.376], [-3.174, 2.134, 16.435], [-0.019, 3.82, 16.475], [-0.49, 1.031, 16.537], [-9.838, 2.68, 16.529], [-3.549, 6.111, 16.522], [-6.694, 4.44, 16.507], [-8.51, 0.745, 17.553], [-5.416, 2.476, 17.513], [-11.653, 5.851, 17.563], [-2.277, 4.139, 17.549], [-5.424, 5.872, 18.28], [-2.304, 0.762, 18.327], [-8.527, 4.176, 18.277], [-11.654, 2.444, 18.337], [-6.687, 1.041, 19.39], [-3.605, 2.703, 19.396], [-9.814, 6.115, 19.394], [-0.461, 4.398, 19.4], [-6.284, 3.833, 19.434], [-3.186, 5.494, 19.439], [-9.376, 2.14, 19.438], [-0.04, 0.416, 19.452], [-7.557, 5.777, 20.546], [-4.466, 0.67, 20.539], [-10.709, 4.082, 20.511], [-1.358, 2.366, 20.52], [-4.461, 4.058, 21.3], [-1.366, 5.752, 21.278], [-7.555, 2.411, 21.3], [-10.719, 0.688, 21.273], [-6.274, 0.446, 22.384], [-3.164, 2.111, 22.377], [-9.387, 5.506, 22.36], [-0.064, 3.799, 22.333], [-6.648, 4.432, 22.472], [-3.594, 6.087, 22.434], [-9.837, 2.721, 22.389], [-0.482, 0.999, 22.402], [-8.557, 0.779, 23.48], [-5.38, 2.448, 23.575], [-11.671, 5.832, 23.439], [-2.301, 4.154, 23.522], [-5.399, 5.918, 24.389], [-2.32, 0.756, 24.301], [-8.503, 4.122, 24.258], [-11.691, 2.468, 24.213]]}, "structure_relaxed_in_r2scan": {"lattice_angstrom": [[0.0, 6.778, 0.0], [-12.511, 0.0, 0.0], [-2.474, 0.125, 41.775]], "species": ["Pd", "Pd", "Pd", "Pd", "Pd", "Pd", "Pd", "Pd", "Ge", "Ge", "Ge", "Ge", "Ge", "Ge", "Ge", "Pd", "Ge", "Pd", "Pd", "Pd", "Pd", "Pd", "Pd", "Pd", "S", "Cd", "Cd", "S", "Cd", "S", "Cd", "S", "S", "Cd", "S", "Cd", "S", "Cd", "S", "Cd", "S", "Cd", "Cd", "S", "Cd", "S", "Cd", "S", "Cd", "S", "Cd", "S", "Cd", "S", "Cd", "S", "Cd", "S", "Cd", "S", "Cd", "S", "Cd", "S", "Cd", "S", "Cd", "S", "Cd", "S", "Cd", "S", "Cd", "S", "Cd", "S", "Cd", "S", "Cd", "S", "Cd", "S", "Cd", "S", "Cd", "S", "Cd", "S", "Cd", "S", "Cd", "Cd", "S", "Cd", "S", "S", "S", "Cd", "S", "S", "Cd", "Cd", "Cd", "S", "Cd", "S", "Cd", "S", "Pd", "Pd", "Pd", "Pd", "Pd", "Pd", "Pd", "Pd", "Ge", "Ge", "Ge", "Ge", "Ge", "Ge", "Ge", "Ge", "Pd", "Pd", "Pd", "Pd", "Pd", "Pd", "Pd", "Pd", "Ge", "Ge", "Ge", "Ge", "Ge", "Ge", "Ge", "Ge", "Pd", "Pd", "Pd", "Pd", "Pd", "Pd", "Pd", "Pd", "Ge", "Ge", "Ge", "Ge", "Ge", "Ge", "Ge", "Ge", "Pd", "Pd", "Pd", "Pd", "Pd", "Pd", "Pd", "Pd", "Ge", "Ge", "Ge", "Ge", "Ge", "Ge", "Ge", "Ge"], "cartesian_positions_angstrom": [[-4.362, 0.914, -16.542], [-7.31, 5.987, -16.506], [-1.069, 2.618, -16.392], [-10.509, 4.318, -16.485], [-10.038, 0.319, -16.455], [-0.685, 5.427, -16.323], [-3.85, 3.668, -16.312], [-7.01, 2.017, -16.385], [-8.272, 3.938, -15.347], [-5.122, 5.703, -15.224], [-11.302, 2.233, -15.23], [-8.218, 0.459, -14.55], [-11.355, 5.685, -14.476], [-2.497, 2.537, -14.265], [-5.284, 2.13, -14.369], [-0.689, 0.743, -14.242], [-1.921, 5.377, -14.091], [-3.568, 0.375, -13.883], [-0.284, 3.592, -13.69], [-7.002, 5.256, -13.662], [-4.183, 4.244, -13.543], [-10.017, 3.734, -13.598], [-10.365, 0.867, -13.439], [-7.54, 2.463, -13.408], [-8.258, 4.198, -11.627], [-0.02, 0.167, -11.634], [-8.271, 0.152, -11.637], [-0.049, 4.298, -11.402], [-4.164, 6.745, -11.234], [-4.178, 4.214, -11.119], [-10.435, 3.371, -10.38], [-10.379, 0.824, -10.299], [-2.026, 0.85, -10.173], [-6.313, 3.343, -10.149], [-6.298, 0.804, -10.167], [-2.03, 3.382, -10.113], [-10.408, 4.203, -7.934], [-10.419, -0.022, -7.881], [-6.29, 4.21, -7.76], [-2.05, 0.006, -7.786], [-2.06, 4.237, -7.72], [-6.277, 6.755, -7.761], [-8.391, 3.38, -6.612], [-8.375, 0.829, -6.613], [-4.176, 3.379, -6.614], [-4.167, 0.828, -6.616], [-12.449, 3.393, -6.623], [-12.46, 0.839, -6.616], [-4.17, 0.003, -4.214], [-4.17, 4.226, -4.214], [-12.511, 0.003, -4.214], [-12.511, 4.226, -4.214], [-8.341, 0.003, -4.214], [-8.341, 4.226, -4.214], [-6.256, 3.392, -3.01], [-6.256, 0.837, -3.01], [-2.085, 3.392, -3.01], [-2.085, 0.837, -3.01], [-10.426, 3.392, -3.01], [-10.426, 0.837, -3.01], [-2.085, 0.003, -0.602], [-2.085, 4.226, -0.602], [-10.426, 0.003, -0.602], [-10.426, 4.226, -0.602], [-6.256, 0.003, -0.602], [-6.256, 4.226, -0.602], [-4.17, 3.392, 0.602], [-4.17, 0.837, 0.602], [-12.511, 3.392, 0.602], [-12.511, 0.837, 0.602], [-8.341, 3.392, 0.602], [-8.341, 0.837, 0.602], [-12.511, 0.003, 3.01], [-12.511, 4.226, 3.01], [-8.341, 0.003, 3.01], [-8.341, 4.226, 3.01], [-4.17, 0.003, 3.01], [-4.17, 4.226, 3.01], [-2.085, 3.392, 4.214], [-2.085, 0.837, 4.214], [-10.426, 3.392, 4.214], [-10.426, 0.837, 4.214], [-6.256, 3.392, 4.214], [-6.256, 0.837, 4.214], [-10.504, 0.017, 6.63], [-10.466, 4.242, 6.599], [-6.245, 0.0, 6.625], [-6.28, 4.226, 6.602], [-2.04, 0.019, 6.631], [-2.033, 4.242, 6.588], [-4.145, 3.364, 7.675], [-8.386, 3.39, 7.781], [-8.376, 0.845, 7.73], [-12.507, 3.373, 7.84], [-4.14, 0.826, 7.796], [-0.017, 0.83, 7.972], [-4.113, 4.218, 10.044], [-8.418, 6.754, 10.114], [-8.403, 4.214, 10.173], [-12.489, 4.281, 10.223], [-4.077, 6.753, 10.219], [-0.064, 0.083, 10.463], [-6.213, 3.301, 11.102], [-6.274, 0.78, 11.139], [-2.091, 3.708, 11.52], [-10.339, 0.878, 11.549], [-10.447, 3.679, 11.66], [-2.2, 0.75, 11.8], [-10.001, 5.979, 13.421], [-0.313, 4.344, 13.58], [-3.488, 2.6, 13.558], [-6.65, 0.971, 13.516], [-3.037, 5.582, 13.561], [-0.17, 0.426, 13.631], [-9.452, 2.008, 13.678], [-6.31, 3.818, 13.746], [-7.68, 5.71, 14.41], [-1.275, 2.405, 14.625], [-4.475, 0.591, 14.517], [-10.648, 3.981, 14.582], [-4.374, 4.158, 15.159], [-1.293, 5.763, 15.319], [-10.812, 0.65, 15.28], [-7.609, 2.414, 15.276], [-9.42, 5.547, 16.385], [-6.299, 0.448, 16.363], [-3.177, 2.15, 16.422], [-0.007, 3.822, 16.498], [-0.465, 1.031, 16.566], [-9.827, 2.687, 16.532], [-3.557, 6.111, 16.498], [-6.694, 4.448, 16.51], [-8.508, 0.762, 17.569], [-5.436, 2.479, 17.506], [-11.663, 5.866, 17.595], [-2.269, 4.143, 17.555], [-5.42, 5.875, 18.28], [-2.306, 0.761, 18.321], [-8.527, 4.17, 18.274], [-11.654, 2.429, 18.361], [-6.684, 1.037, 19.406], [-3.605, 2.707, 19.37], [-9.807, 6.111, 19.402], [-0.453, 4.403, 19.404], [-6.299, 3.84, 19.441], [-3.188, 5.501, 19.442], [-9.37, 2.144, 19.464], [-0.058, 0.415, 19.508], [-7.544, 5.796, 20.571], [-4.452, 0.682, 20.548], [-10.708, 4.092, 20.528], [-1.367, 2.381, 20.551], [-4.447, 4.07, 21.3], [-1.374, 5.758, 21.295], [-7.532, 2.416, 21.308], [-10.726, 0.699, 21.28], [-6.256, 0.464, 22.406], [-3.197, 2.104, 22.412], [-9.402, 5.502, 22.353], [-0.051, 3.812, 22.317], [-6.659, 4.437, 22.474], [-3.594, 6.091, 22.473], [-9.815, 2.716, 22.399], [-0.48, 1.006, 22.433], [-8.557, 0.768, 23.482], [-5.386, 2.468, 23.622], [-11.665, 5.818, 23.482], [-2.306, 4.144, 23.539], [-5.409, 5.898, 24.415], [-2.318, 0.778, 24.354], [-8.51, 4.138, 24.275], [-11.705, 2.48, 24.221]]}}], "notes_on_the_results": {"notes": ["the search could add or remove atoms at the chemical potentials given, as if from a reservoir, and the interface energy includes what that gained; had the two crystals been their only source, with pure elements left over, the same cells would give 1.18 J/m², or less if those elements reacted in turn", "the calculated gap is 0.2 to 0.4 eV narrower than the measured one"]}, "run_times": ["structure search with the learned potential PET-MAD, 5 runs (104 to 172 atoms): 529 to 1,273 s each on 16 vCPUs (AMD EPYC).", "r²SCAN relaxation in our DFT code, 4 runs (146 to 172 atoms): 230 to 285 s each on 16 vCPUs (AMD EPYC).", "r²SCAN single point in our DFT code (156 atoms): 1,044 s on 16 vCPUs (AMD EPYC).", "r²SCAN single point in our DFT code, 3 runs (146 to 172 atoms): 199 to 350 s each on 16 vCPUs (AMD EPYC)."]}